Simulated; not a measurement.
{"formula": "Cs6I2Br3", "space_group": "C2/m", "property": "band gap", "method": {"name": "HSE06, without phonons or spin–orbit coupling, but for the values that name the coupling", "program": "dft", "known_error": "We have no test on such magnets, and in our tests on 44 magnetic insulators of 3d metals HSE06 missed the measured gap by 0.7 eV on average."}, "notes": ["Whether the gap is direct is judged in the zone of the magnetic cell, which is twice as large as the crystal's primitive cell and folds its bands.", "That is with the moments along c, and is only an estimate, since a magnet's band edges may be other states in the two methods.", "The remaining notes are on the crystal's structure and ground state.", "r²SCAN+rVV10 can choose the wrong magnetic order, or give one to a crystal that really has none."], "structure": {"cell": {"a": 9.099, "b": 15.746, "c": 9.078, "beta": 109.59}, "sites": [["Cs", "4i", 0.2619, 0, 0.2666], ["Cs", "8j", 0.2491, 0.1633, 0.7362], ["I", "4g", 0, 0.1658, 0], ["Br", "2c", 0, 0, 0.5], ["Br", "4h", 0, 0.3299, 0.5]], "relaxed_in": "r²SCAN+rVV10", "starting_structure": "a calculated one from the Alexandria database"}, "values": {"band_gap_eV": 0.49, "gap_type": "indirect", "least_direct_gap_eV": 0.71, "band_gap_with_spin_orbit_eV": 0.49}, "ground_state": {"method": "r²SCAN+rVV10", "program": "dft", "energy_above_hull_meV_per_atom": 58, "band_gap_eV": 0.48, "band_gap_with_spin_orbit_eV": 0.48, "magnetic_order": "antiferromagnetic"}, "notes_on_the_results": {"notes": ["Spin–orbit coupling doesn't change the gap in r²SCAN+rVV10 on this structure, and so is taken not to change HSE06's.", "The remaining notes are on the crystal's structure and ground state.", "Each spin is spread over several atoms or lies between them. The spin density's absolute value adds up to 0.94 μB per formula unit, and the moments within atomic spheres, without their signs, to 0.10. The state that counts as parallel spins has a net moment of 1.00 μB per formula unit."]}, "run_times": {"this_property": ["HSE06 single point with band energies (22 atoms, 4 k-points, bands at 7 k-points, spin-polarised): 3.6 min on 32 vCPUs (Intel Xeon)."]}}